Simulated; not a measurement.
{"formula": "V6CrSi", "space_group": "Pm-3", "property": "magnetic ordering temperature, exchange couplings and magnons", "method": {"name": "r²SCAN linear response, with a classical Monte Carlo", "program": "The DFT code and UppASD 6.0.2"}, "notes": ["The spins are turned slightly, with all the electrons free to relax, and the energy is mapped on E = −Σ J e·e over pairs of unit vectors, so a positive J favours parallel spins.", "The response is on a k-mesh of 864 points, with 92 empty bands and a smearing of 0.1 eV.", "The Curie–Weiss temperature is much rougher than an ordering temperature, and can have the wrong sign where couplings compete.", "A coupling's neighbours are the number of such pairs that an atom of its first site has, on average.", "The remaining notes are on the crystal's structure and ground state.", "r²SCAN puts the magnetic metals Cr, Fe and Co too low in energy beside many of their compounds, so one that has been made can seem unstable, most of all where that element is among its competing phases.", "r²SCAN can give a metal moments that are too large, or that the real one lacks, and can choose the wrong order."], "caution": "Some of these results are doubtful; see the notes after them.", "structure": {"cell": {"a": 4.692}, "sites": [["V", "6f", 0.2471, 0, 0.5], ["Cr", "1a", 0, 0, 0], ["Si", "1b", 0.5, 0.5, 0.5]], "relaxed_in": "r²SCAN", "starting_structure": "a calculated one from the Alexandria database"}, "values": {"curie_temperature_K": 699, "mean_field_temperature_K": 874, "curie_weiss_temperature_K": 874, "model_keeps_the_order": true, "magnon_bandwidth_meV": 400, "mean_spins_within_spheres_μB": {"Cr": 1.75}, "chief_couplings": [{"pair": "Cr–Cr", "distance_Å": 4.69, "neighbours": 6, "J_meV": 27.4}, {"pair": "Cr–Cr", "distance_Å": 6.64, "neighbours": 12, "J_meV": 4.0}, {"pair": "Cr–Cr", "distance_Å": 8.13, "neighbours": 8, "J_meV": 0.6}]}, "ground_state": {"method": "r²SCAN", "program": "dft", "energy_above_hull_meV_per_atom": 24, "magnetic_order": "ferrimagnetic"}, "notes_on_the_results": {"notes": ["In this calculation it is a metal. The moment on V (0.21 μB) counts as induced, and not as a spin.", "All of one atom's couplings add up to: Cr +226 meV. The model fades them out between 7 and 14 Å, and each sum is of the faded ones, though the chief couplings are given whole.", "In the model this order is stable against every small turn, so no spiral, canting or other order lies lower.", "The magnons are from linear spin-wave theory without anisotropy, and the stiffness D of ħω = Dq² is 13000 meV Å². That is an exchange stiffness A of 9.0 pJ/m. The stiffness is for the crystal's own net moment, which is 0.10 times the sum of the model's spins. With the two so far apart, neither stiffness is given as a value. The higher magnons would be broadened by the electrons' spin flips."]}, "run_times": {"this_property": ["r²SCAN single point (8 atoms, 128 k-points, spin-polarised, light settings): 7 s on 4 vCPUs (AMD EPYC).", "r²SCAN single point with exchange couplings (8 atoms, 864 k-points, spin-polarised): 2.7 min on 16 vCPUs (AMD EPYC).", "UppASD, classical Heisenberg Monte Carlo temperature scan with the model's ground state and spin waves (1 spin and 46 couplings per cell, supercells of some thousands of spins): 31 s on 16 vCPUs (AMD EPYC).", "Together these used 52 vCPU-minutes."]}}